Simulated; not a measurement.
{"formula": "NiZnSb", "space_group": "F-43m", "property": "relaxed structure and formation energy", "method": {"name": "r²SCAN", "program": "dft", "known_error": "On compounds other than oxides and halides in our tests, it missed measured formation enthalpies by 0.06 eV per atom and volumes by 1.6% on average."}, "notes": ["A learned potential took the relaxation's first steps, and DFT finished it. No distortion of lower symmetry was looked for, except any that an order of spins or orbitals brings, so the crystal may be unstable against one.", "The values with spin–orbit coupling rest on a further run, with no atom moved. All the others leave it out.", "The hull is built from a list of measured and predicted phases of these elements, in the same method. Most of those were relaxed by a learned potential and then loosely by DFT, which in a few left the potential's cell as it was.", "In our tests the cohesive energies of 22 transition metals missed by 0.4 eV per atom on average, and a compound carries its elements' errors in proportion.", "The states at the Fermi level are averaged over about 0.1 eV.", "The formation energy is relative to ferromagnetic fcc Ni, hcp Zn and rhombohedral Sb.", "Our list of phases has no other structure of this formula, so none was compared."], "structure": {"cell": {"a": 5.882}, "sites": [["Ni", "4a", 0, 0, 0], ["Zn", "4c", 0.25, 0.25, 0.25], ["Sb", "4d", 0.75, 0.75, 0.75]], "relaxed_in": "r²SCAN", "before_relaxation": {"source": "a calculated one from the Materials Project", "space_group": "F-43m", "cell": {"a": 5.886}, "sites": [["Ni", "4a", 0, 0, 0], ["Zn", "4c", 0.25, 0.25, 0.25], ["Sb", "4d", 0.75, 0.75, 0.75]]}}, "values": {"formation_energy_eV_per_atom": -0.242, "energy_above_hull_meV_per_atom": 0, "cohesive_energy_eV_per_atom": 3.13, "band_gap_eV": 0.0, "states_at_fermi_level_per_eV_per_atom": 0.36, "unenhanced_sommerfeld_coefficient_mJ_per_K2_per_mol_of_atoms": 0.85, "density_g_per_cm3": 8.03, "volume_Å3_per_atom": 16.96, "magnetic_order": "none", "formation_energy_with_spin_orbit_eV_per_atom": -0.239, "band_gap_with_spin_orbit_eV": 0.0, "states_at_fermi_level_with_spin_orbit_per_eV_per_atom": 0.37, "dimensions_of_bonding": 3, "is_polar": false, "nearest_neighbours_Å": {"Ni–Sb": 2.55, "Ni–Zn": 2.55}, "neighbours": {"Ni": "4 Zn at 2.55 Å and 4 Sb at 2.55 Å", "Zn": "4 Ni at 2.55 Å and 6 Sb at 2.94 Å", "Sb": "4 Ni at 2.55 Å and 6 Zn at 2.94 Å"}, "lowest_mixture_of_other_formulas": [{"formula": "NiSb", "space_group": "P6_3/mmc", "share_of_atoms": 0.492, "formation_energy_eV_per_atom": -0.255, "structure_is_from": "the Materials Project"}, {"formula": "Ni16Zn53", "space_group": "Cmce", "share_of_atoms": 0.377, "formation_energy_eV_per_atom": -0.201, "structure_is_from": "the Materials Project"}, {"formula": "ZnSb2", "space_group": "P2_1/c", "share_of_atoms": 0.131, "formation_energy_eV_per_atom": -0.097, "structure_is_by_analogy": true}], "energy_above_that_mixture_meV_per_atom": -28}, "notes_on_the_results": {"notes": ["The relaxed crystal is itself among the listed phases, one from the Materials Project, and the Materials Project or the COD lists a sample in its space group.", "No lower state came from starting with parallel spins."]}, "run_times": {"relaxation_and_ground_state": ["r²SCAN single point, 4 runs (3 atoms): from 3 s (9×9×9 k-mesh, light settings) to 7 s (9×9×9 k-mesh, spin-polarised, light settings) on 4 vCPUs, summing to 21 s.", "r²SCAN relaxation, 2 runs (3 atoms): 6 s (9×9×9 k-mesh, 4 steps) and 13 s (16×16×16 k-mesh, 3 steps) on 4 vCPUs (AMD EPYC).", "r²SCAN single point with band energies (3 atoms, 1,024 k-points, bands at 145 k-points): 4 s on 4 vCPUs (AMD EPYC).", "r²SCAN single point with density of states (3 atoms, 14×14×14 k-mesh): 5 s on 4 vCPUs (AMD EPYC).", "r²SCAN+SOC single point with density of states (3 atoms, 14×14×14 k-mesh): 8 s on 16 vCPUs (AMD EPYC).", "Together these used 5.4 vCPU-minutes."]}}